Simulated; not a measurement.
{"property": "how strain changes a hop's barrier", "host": "zinc-blende GaAs", "formula": "GaAs", "defect": "an interstitial H", "symbol": "H_i", "method": "Plane-wave PAW DFT, in a supercell of 256 sites with one k-point away from Γ, Gaussian smearing of 0.01 eV and no symmetry, at 0 K and without vibrations, dispersion or spin–orbit coupling. The starts are the lowest form and the highest saddle of the lowest path for long-range travel that a search with elastic bands had found in r²SCAN, without strain and with an older build. r²SCAN relaxed the atoms to 0.005 eV/Å without strain, and to 0.01 at each strain of the series. The saddle, to twice those forces, came from a minimum-mode search that tested its curvature and order once but not its ends, and was mostly followed by relaxations across that mode and our own Newton steps along it. HSE06 and PBEsol each moved the atoms again, without strain. Each method has its own lattice and elastic constants, and its cutoff's middle is 570 eV in r²SCAN, 510 eV in HSE06 and 510 eV in PBEsol. Each relaxed cell was searched for lower electronic states. A strained one starts from the unstrained structure and magnetic order, so another form may come lower under strain. Dipoles come from the stress less the perfect supercell's, averaged over the defect's own symmetry. Charged formation energies have Kumagai and Oba's correction, with r²SCAN's static permittivity and its slope in the strain. Their dipoles take the band edge's own slope, in place of the program's estimated offset. A barrier is a plain difference of energies.", "known_error": "This kind missed its check against measurements. The main methods missed five measured migration volumes, all small, by 93% of their mean size on average. Only one was in a host with a gap, germanium, where r²SCAN has the right sign but over twice the size. No saddle's anisotropy was checked. A migration volume can depend on the supercell's size, mostly in oxides and Ge. In r²SCAN a larger supercell changed 13 of 77 migration volumes by over 10% and 0.5 Å³, with a median of 19% among those. Ten of them were among the 32 in oxides, and two among the five in Ge.", "definitions": "Strain and stress are positive in tension. The conventional cell's a lies along x and its b in the plane of x and y, and tensors are listed as xx, yy, zz, yz, xz and xy. The elastic dipole is minus the formation energy's slope in the strain, with the atoms' chemical potentials fixed. The relaxation volume is that energy's slope in the pressure, where 1 Å³ is 6.24 meV/GPa. It's the crystal's change of volume at a fixed number of sites. An atom's listed neighbours are only its nearest, and may leave out bonds that are over about a tenth longer. A charged defect's values depend on where its electrons go, and have the Fermi level tied to the valence band's top unless they name the conduction band. Where a strain splits either edge, dipoles and slopes take its mean. The barrier is the saddle's energy over the lowest form's, which needn't lie beside it, and leaves out the defect's formation. The migration dipole is the saddle's less the mean over the lowest form's orientations, and a positive migration volume means that pressure raises the barrier. Under biaxial strain the crystal is a film on the named plane with a free face, and under uniaxial stress a bar along the named direction with free sides, both by linear elasticity. Slopes are for the printed orientation under each equivalent plane or direction. The series takes at each sign the one that lowers the energy most, as if the defect could turn, and does so for the form and the saddle separately, so it gives the easiest copy of this hop, which needn't be enough for long-range travel. The barrier's slopes hold only while a strain splits the lowest form's orientations by less than kT.", "notes": ["This charge needn't be the stable one at a given Fermi level."], "host_crystal": {"space_group": "F-43m", "a_b_c_Å": {"r²SCAN": [5.668, 5.668, 5.668], "HSE06": [5.683, 5.683, 5.683], "PBEsol": [5.659, 5.659, 5.659]}, "volume_per_atom_Å3": {"r²SCAN": 22.76, "HSE06": 22.95, "PBEsol": 22.65}, "bulk_modulus_GPa": {"r²SCAN": 72, "HSE06": 72, "PBEsol": 69}, "elastic_constants_in_r²SCAN_GPa": {"C11": 117, "C12": 50, "C44": 60}, "band_gap_eV": {"r²SCAN": 0.96, "HSE06": 1.29, "PBEsol": 0.43}, "gap_under_pressure_meV_per_GPa": {"r²SCAN": 110.7, "HSE06": 118.0, "PBEsol": 106.9}}, "lowest_form": {"charge": 1, "net_spin_μB": 0, "structure_in_r²SCAN": {"point_group_within_0.04_Å": "3m", "in_words": "One H lies between the sites, with 1 As at 1.54 Å and 1 Ga at 1.85 Å. The host's other largest moves are Ga by 0.54 Å and As by 0.39 Å.", "nearest_atoms_Å": ["H 0.00 0.00 0.00", "As -0.89 -0.89 -0.89", "Ga 1.07 1.06 1.07"]}, "Bader_charges_and_volumes_in_r²SCAN": "H -0.32 e and 7.4 Å³; the perfect host's As -0.77 e and 28.9 Å³; the perfect host's Ga +0.77 e and 16.7 Å³", "elastic_dipole_eV": {"r²SCAN": [5.9, 5.9, 5.9, 1.3, 1.3, 1.3], "HSE06": [5.9, 5.9, 5.9, 1.3, 1.3, 1.3], "PBEsol": [5.7, 5.7, 5.7, 1.1, 1.1, 1.1]}, "relaxation_volume_Å3": {"r²SCAN": 13.1, "HSE06": 13.1, "PBEsol": 13.3}, "relaxation_volume_with_the_Fermi_level_at_the_conduction_band_Å3": {"r²SCAN": 30.8, "HSE06": 32.0, "PBEsol": 30.4}}, "saddle": {"charge": 1, "net_spin_μB": 0, "structure_in_r²SCAN": {"point_group_within_0.04_Å": "mm2", "in_words": "One H lies between the sites, with 1 Ga at 1.77 Å and 2 As at 1.96 Å.", "nearest_atoms_Å": ["H 0.00 0.00 0.00", "Ga -1.77 0.00 0.00", "As -0.02 1.38 -1.38", "As -0.02 -1.38 1.38"]}, "Bader_charges_and_volumes_in_r²SCAN": "H -0.13 e and 5.6 Å³", "elastic_dipole_eV": {"r²SCAN": [4.4, 2.4, 2.4, 2.1, 0.0, 0.0], "HSE06": [4.4, 2.2, 2.2, 2.2, 0.0, 0.0], "PBEsol": [4.1, 2.4, 2.4, 2.0, 0.0, 0.0]}, "relaxation_volume_Å3": {"r²SCAN": 6.8, "HSE06": 6.5, "PBEsol": 6.8}, "relaxation_volume_with_the_Fermi_level_at_the_conduction_band_Å3": {"r²SCAN": 24.5, "HSE06": 25.4, "PBEsol": 24.0}}, "hop": {"largest_moves_between_its_ends": "H by (0.0, -1.5, 1.6) Å and Ga by (0.0, 0.6, -0.6) Å", "barrier_eV": {"r²SCAN": 0.67, "HSE06": 0.72, "PBEsol": 0.49}, "migration_dipole_eV": {"r²SCAN": [-1.5, -3.5, -3.5, 2.1, 0.0, 0.0], "HSE06": [-1.5, -3.7, -3.7, 2.2, 0.0, 0.0], "PBEsol": [-1.6, -3.4, -3.4, 2.0, 0.0, 0.0]}, "migration_volume_Å3": {"r²SCAN": -6.3, "HSE06": -6.6, "PBEsol": -6.4}, "slopes_of_the_barrier": {"meV_per_%_of_biaxial_strain": {"(0 0 1), (0 1 0)": {"r²SCAN": 20, "HSE06": 21, "PBEsol": 19}, "(1 0 0)": {"r²SCAN": 57, "HSE06": 62, "PBEsol": 53}}, "meV_per_%_of_strain_under_uniaxial_stress": {"[1 1 0], [1 -1 0], [1 0 -1], [1 0 1]": {"r²SCAN": 10, "HSE06": 10, "PBEsol": 10}, "[0 1 1]": {"r²SCAN": 7, "HSE06": 8, "PBEsol": 6}, "[0 1 -1]": {"r²SCAN": 49, "HSE06": 53, "PBEsol": 46}}}, "classical_rates_with_an_assumed_prefactor_of_1e13_per_s": {"at_400_°C": {"log10_of_hops_per_s": {"r²SCAN": 8.0, "HSE06": 7.6, "PBEsol": 9.3}, "factor_at_1_GPa_of_pressure": {"r²SCAN": 2.0, "HSE06": 2.0, "PBEsol": 2.0}, "range_of_the_methods_in_decades": 1.7}}}, "agreement_of_the_methods": "Each of the defect's volumes and slopes has 3 methods. Of the 9 that aren't close to zero, they agree on every sign, and their range is a median 5% of the largest size.", "series_in_r²SCAN": {"hydrostatic_pressure": {"volume_change_%": [-1.5, 0.0, 1.5], "pressure_GPa": [1.13, 0.0, -1.05], "lowest_form": {"mean_distance_from_H_to_its_1_nearest_As_Å": [1.533, 1.536, 1.54]}, "saddle": {"mean_distance_from_H_to_its_1_nearest_Ga_Å": [1.768, 1.771, 1.774]}, "barrier_eV": [0.625, 0.668, 0.71]}, "biaxial_strain_on_(0 0 1)_unless_another_is_named": {"strain_%": [-2.0, -1.0, 0.0, 1.0, 2.0], "stress_GPa": [-2.68, -1.29, 0.0, 1.2, 2.31], "volume_change_per_unit_strain": 1.15, "lowest_form": {"mean_distance_from_H_to_its_1_nearest_As_Å": [1.534, 1.535, 1.536, 1.538, 1.541]}, "saddle": {"plane": ["(1 0 0)", "(1 0 0)", null, "(0 0 1)", "(0 0 1)"], "mean_distance_from_H_to_its_1_nearest_Ga_Å": [1.779, 1.775, 1.771, 1.775, 1.779]}, "barrier_eV": [0.562, 0.613, 0.668, 0.689, 0.712]}, "uniaxial_stress_along_[1 1 0]_unless_another_is_named": {"strain_%": [-1.0, 0.0, 1.0], "stress_GPa": [-1.26, 0.0, 1.19], "volume_change_per_unit_strain": 0.56, "lowest_form": {"direction": ["[1 -1 0]", null, "[1 1 0]"], "mean_distance_from_H_to_its_1_nearest_As_Å": [1.537, 1.536, 1.539]}, "saddle": {"direction": ["[0 1 -1]", null, "[0 1 1]"], "mean_distance_from_H_to_its_1_nearest_Ga_Å": [1.778, 1.771, 1.77]}, "barrier_eV": [0.631, 0.668, 0.69]}}, "run_times": ["r²SCAN relaxation and search for lower states of the perfect supercell, in the DFT code (256 atoms): 332 s on 32 vCPUs (AMD EPYC).", "r²SCAN relaxation and search for lower states, in the DFT code (257 atoms): 407 s on 32 vCPUs (AMD EPYC).", "r²SCAN relaxations and searches for lower states under strain of the perfect supercell, in the DFT code, 7 runs (256 atoms): 586 to 1,161 s each on 32 vCPUs (AMD EPYC).", "r²SCAN relaxations and searches for lower states under strain, in the DFT code (257 atoms): 2,925 s on 32 vCPUs (AMD EPYC).", "r²SCAN saddle search and search for lower states, in the DFT code (257 atoms): 2,037 s on 32 vCPUs (AMD EPYC).", "r²SCAN saddle searches and searches for lower states under strain, in the DFT code (257 atoms): 2,913 s on 32 vCPUs (AMD EPYC).", "HSE06 relaxation and search for lower states of the perfect supercell, in the DFT code (256 atoms): 126 s on one H200.", "HSE06 relaxation and search for lower states, in the DFT code (257 atoms): 140 s on one H200.", "HSE06 saddle search and search for lower states, in the DFT code (257 atoms): 136 s on one H200.", "PBEsol relaxation and search for lower states of the perfect supercell, in the DFT code (256 atoms): 241 s on 32 vCPUs (AMD EPYC).", "PBEsol relaxation and search for lower states, in the DFT code (257 atoms): 275 s on 32 vCPUs (AMD EPYC).", "PBEsol saddle search and search for lower states, in the DFT code (257 atoms): 249 s on 32 vCPUs (AMD EPYC)."]}